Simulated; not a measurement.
{"formula": "Ta4AuZnC2", "space_group": "P-6m2", "property": "Mössbauer parameters", "of": {"nucleus": "197Au"}, "method": {"name": "r²SCAN", "program": "dft", "known_error": "Those of linear gold(I) were 11 to 38% too small, and those of square-planar gold(III) up to 1.9 mm/s off, most of all where the measured one is near zero."}, "notes": ["Spin–orbit coupling is left out, which can move the gradients at and beside Ta and Au. In our tests it moved some heavy elements' by next to nothing, and Bi's in Bi₂Se₃ by over half.", "The line was fitted to shifts from −1.47 to +2.45 mm/s, so one outside that range may be further off."], "structure": {"cell": {"a": 3.124, "c": 13.7}, "sites": [["Ta", "2g", 0, 0, 0.3406], ["Ta", "2h", "1/3", "2/3", 0.1644], ["Au", "1a", 0, 0, 0], ["Zn", "1d", "1/3", "2/3", 0.5], ["C", "2i", "2/3", "1/3", 0.2527]], "relaxed_in": "r²SCAN", "starting_structure": "a calculated one from the Open Quantum Materials Database"}, "values": {"sites": {"Au": {"isomer_shift_mm_per_s": null, "quadrupole_splitting_mm_per_s": -4.4, "Vzz_1e21_V_per_m2": -41.5, "asymmetry": 0, "Vzz_axis": "along c"}}}, "ground_state": {"method": "r²SCAN", "program": "dft", "energy_above_hull_meV_per_atom": 114, "magnetic_order": "none"}, "notes_on_the_results": {"notes": ["The parameters are for atoms at rest. Velocities are for the γ ray of 77.3 keV. The splitting has the sign of eQVzz, for the ground level's tabulated quadrupole moment Q of +547 mb (Stone, IAEA, INDC(NDS)-0833, 2021).", "At Au the isomer shift comes out as +4.27 mm/s.", "By Löwdin's projections in the DFT code, Au's d orbitals hold 9.53 electrons, and dxy + dx²−y² − (dxz + dyz)/2 − dz² is +0.10, with z along the axis of Vzz. These counts move charge from anions to cations, so they compare only between sites with like neighbours, and to about 0.03 electron. A positive imbalance makes Vzz more positive, but uneven p orbitals, which aren't counted, often outweigh it.", "The isomer shift is against a source in Pt, from the density at the nucleus by a straight line that is fitted to the measured shifts of 12 sites. It misses those by nearly a fifth of their range, so the shift isn't given as a value."]}, "run_times": {"this_property": ["r²SCAN single point with electric field gradients (8 atoms, 4,056 k-points): 3.7 min on 4 vCPUs (Intel Xeon).", "r²SCAN single point with electric field gradients on a coarser k-mesh as a check (8 atoms, 2,000 k-points): 36 s on 4 vCPUs (Intel Xeon).", "r²SCAN single point (8 atoms, 1,024 k-points): 17 s on 4 vCPUs (AMD EPYC).", "Together these used 18 vCPU-minutes."]}}